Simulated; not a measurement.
{"formula": "Na2Cu(OH)4", "space_group": "Pna2_1", "property": "phonon spectrum", "method": {"name": "harmonic phonons by finite displacements in r²SCAN", "program": "The DFT code for the forces and phonopy 4.13 for the interpolation, with our own scripts for the force constants and sums", "known_error": "In our tests of r²SCAN on magnetic insulators, mostly with a U, the highest optical frequency at Γ, without any longitudinal shift, was typically 1% from the measured one and at worst 35% (17 crystals), and the entropy, which lacks the spins' part, up to 22% too low (4)."}, "notes": ["The force constants are from frozen waves at 8 distinct wavevectors, on a superlattice that is at least 13 Å across.", "The LO–TO splitting is from Born charges and ε∞ found by perturbation theory with PBEsol+U, on the crystal as relaxed in PBEsol+U, with a U of 7 eV on Cu, so the longitudinal modes and the highest frequency are less sure than the rest.", "The optical frequencies at Γ are without the shift of the longitudinal modes.", "The sums over the modes are given whether or not the crystal survives to each temperature, and leave out anharmonicity, thermal expansion and the spins' part.", "An instability between the calculated wavevectors could be missed, as could a weak one to a uniform strain.", "The Debye temperature is that of a Debye spectrum with the same mean frequency, and can lie far from the usual one, which rests on the sound waves.", "The dispersion's lines are in the reciprocal axes of the conventional cell, and run from Γ up to the wave that doubles the primitive cell. A point with * is interpolated, which is least sure for the lowest branches, and can make a real mode imaginary. At ζ = 0 the longitudinal modes have their shift for that direction. Only the lowest and the highest modes are listed, and … stands for the rest.", "Wavevectors q are in the reciprocal axes of the conventional cell.", "The remaining notes are on the crystal's structure and ground state.", "r²SCAN can choose the wrong magnetic order, or give one to a crystal that really has none."], "caution": "The crystal's structure or ground state is in some doubt; see the notes after the results.", "values": {"has_imaginary_modes": false, "highest_frequency_cm-1": 3786, "optical_frequencies_at_gamma_cm-1": [78, 88, 90, 90, 99, 105, 111, 117, 117, 118, 118, 123, 126, 127, 134, 143, 143, 143, 147, 153, 163, 168, 168, 171, 176, 179, 182, 188, 190, 192, 192, 195, 198, 199, 201, 202, 204, 212, 218, 223, 226, 228, 229, 236, 251, 256, 266, 269, 270, 286, 286, 288, 288, 288, 303, 303, 304, 315, 319, 329, 332, 338, 343, 345, 347, 356, 357, 358, 359, 416, 417, 423, 434, 436, 442, 462, 463, 465, 465, 471, 474, 517, 531, 585, 595, 600, 600, 620, 621, 668, 668, 689, 694, 702, 709, 749, 755, 766, 770, 848, 850, 858, 864, 900, 912, 933, 934, 976, 989, 996, 998, 1001, 1008, 3581, 3582, 3590, 3594, 3631, 3633, 3635, 3639, 3775, 3775, 3775, 3778, 3783, 3783, 3784, 3785], "highest_longitudinal_frequency_at_gamma_cm-1": 3786, "frequencies_at_zone_boundary_cm-1": {"q = (0, 0, 1/2)": [52, 52, 53, 53, 96, 96, 97, 97, 100, 100, 115, 115, 118, 118, 122, 122, 137, 137, 143, 143, 145, 145, 151, 151, 159, 159, 172, 172, 175, 175, 189, 189, 189, 189, 200, 200, 207, 207, 212, 212, 217, 217, 227, 227, 235, 235, 248, 248, 260, 260, 274, 274, 286, 286, 291, 291, 294, 294, 299, 299, 317, 317, 324, 324, 326, 326, 338, 338, 365, 365, 376, 376, 421, 421, 435, 435, 458, 458, 463, 463, 468, 468, 472, 472, 524, 524, 591, 591, 599, 599, 620, 620, 669, 669, 692, 692, 711, 711, 754, 754, 767, 767, 851, 851, 862, 862, 907, 907, 934, 934, 983, 983, 998, 998, 1009, 1009, 3582, 3582, 3592, 3592, 3633, 3633, 3637, 3637, 3775, 3775, 3777, 3777, 3783, 3783, 3785, 3785], "q = (1/2, 0, 0)": [64, 64, 67, 67, 98, 98, 98, 98, 106, 106, 120, 120, 123, 123, 131, 131, 141, 141, 144, 144, 151, 151, 156, 156, 163, 163, 173, 173, 175, 175, 181, 181, 186, 186, 188, 188, 195, 195, 205, 205, 212, 212, 230, 230, 241, 241, 257, 257, 260, 260, 265, 265, 278, 278, 288, 288, 300, 300, 308, 308, 324, 324, 328, 328, 342, 342, 346, 346, 358, 358, 359, 359, 420, 420, 420, 420, 439, 439, 445, 445, 480, 480, 483, 483, 580, 580, 595, 595, 604, 604, 611, 611, 663, 663, 674, 674, 725, 725, 729, 729, 803, 803, 816, 816, 885, 885, 895, 895, 957, 957, 959, 959, 1000, 1000, 1006, 1006, 3586, 3586, 3592, 3592, 3633, 3633, 3636, 3636, 3775, 3775, 3776, 3776, 3783, 3783, 3784, 3784], "q = (0, 1/2, 0)": [64, 64, 71, 71, 91, 91, 100, 100, 107, 107, 111, 111, 129, 129, 132, 132, 135, 135, 142, 142, 154, 154, 159, 159, 163, 163, 164, 164, 173, 173, 183, 183, 184, 184, 202, 202, 208, 208, 212, 212, 217, 217, 228, 228, 237, 237, 245, 245, 258, 258, 264, 264, 279, 279, 282, 282, 300, 300, 315, 315, 326, 326, 336, 336, 339, 339, 349, 349, 358, 358, 362, 362, 420, 420, 425, 425, 437, 437, 447, 447, 480, 480, 489, 489, 524, 524, 588, 588, 604, 604, 624, 624, 667, 667, 695, 695, 703, 703, 756, 756, 780, 780, 849, 849, 863, 863, 906, 906, 933, 933, 981, 981, 997, 997, 1005, 1005, 3582, 3582, 3591, 3591, 3636, 3636, 3636, 3636, 3776, 3776, 3776, 3776, 3783, 3783, 3784, 3784], "q = (0, 1/2, 1/2)": [74, 74, 80, 80, 88, 88, 95, 95, 103, 103, 119, 119, 128, 128, 129, 129, 138, 138, 145, 145, 149, 149, 151, 151, 155, 155, 170, 170, 175, 175, 183, 183, 185, 185, 203, 203, 207, 207, 210, 210, 218, 218, 229, 229, 239, 239, 253, 253, 258, 258, 266, 266, 281, 281, 290, 290, 292, 292, 304, 304, 319, 319, 325, 325, 328, 328, 340, 340, 365, 365, 375, 375, 422, 422, 432, 432, 438, 438, 446, 446, 479, 479, 494, 494, 523, 523, 589, 589, 601, 601, 624, 624, 668, 668, 695, 695, 704, 704, 754, 754, 775, 775, 851, 851, 863, 863, 905, 905, 934, 934, 984, 984, 996, 996, 1005, 1005, 3582, 3582, 3591, 3591, 3633, 3633, 3638, 3638, 3775, 3775, 3776, 3776, 3783, 3783, 3784, 3784], "q = (1/2, 0, 1/2)": [79, 79, 79, 79, 91, 91, 91, 91, 108, 108, 108, 108, 132, 132, 132, 132, 140, 140, 140, 140, 153, 153, 153, 153, 165, 165, 165, 165, 177, 177, 177, 177, 188, 188, 188, 188, 199, 199, 199, 199, 229, 229, 229, 229, 249, 249, 249, 249, 262, 262, 262, 262, 287, 287, 287, 287, 296, 296, 296, 296, 318, 318, 318, 318, 337, 337, 337, 337, 369, 369, 369, 369, 424, 424, 424, 424, 442, 442, 442, 442, 482, 482, 482, 482, 589, 589, 589, 589, 607, 607, 607, 607, 667, 667, 667, 667, 727, 727, 727, 727, 810, 810, 810, 810, 890, 890, 890, 890, 958, 958, 958, 958, 1004, 1004, 1004, 1004, 3588, 3588, 3588, 3588, 3635, 3635, 3635, 3635, 3776, 3776, 3776, 3776, 3784, 3784, 3784, 3784], "q = (1/2, 1/2, 0)": [80, 80, 84, 84, 87, 87, 95, 95, 103, 103, 106, 106, 124, 124, 126, 126, 137, 137, 139, 139, 148, 148, 155, 155, 162, 162, 164, 164, 181, 181, 192, 192, 195, 195, 205, 205, 206, 206, 211, 211, 221, 221, 223, 223, 242, 242, 244, 244, 266, 266, 270, 270, 281, 281, 281, 281, 294, 294, 305, 305, 326, 326, 326, 326, 341, 341, 341, 341, 357, 357, 360, 360, 420, 420, 420, 420, 453, 453, 457, 457, 468, 468, 471, 471, 585, 585, 585, 585, 609, 609, 611, 611, 667, 667, 669, 669, 730, 730, 732, 732, 808, 808, 811, 811, 887, 887, 889, 889, 956, 956, 960, 960, 998, 998, 1008, 1008, 3586, 3586, 3589, 3589, 3635, 3635, 3637, 3637, 3776, 3776, 3776, 3776, 3783, 3783, 3784, 3784], "q = (1/2, 1/2, 1/2)": [87, 87, 94, 94, 95, 95, 97, 97, 107, 107, 109, 109, 116, 116, 120, 120, 127, 127, 130, 130, 143, 143, 154, 154, 164, 164, 168, 168, 186, 186, 188, 188, 195, 195, 195, 195, 202, 202, 223, 223, 229, 229, 232, 232, 238, 238, 249, 249, 268, 268, 272, 272, 281, 281, 282, 282, 287, 287, 299, 299, 314, 314, 322, 322, 328, 328, 339, 339, 368, 368, 368, 368, 421, 421, 424, 424, 455, 455, 455, 455, 470, 470, 470, 470, 584, 584, 587, 587, 609, 609, 612, 612, 664, 664, 670, 670, 728, 728, 732, 732, 807, 807, 813, 813, 886, 886, 889, 889, 957, 957, 958, 958, 1003, 1003, 1004, 1004, 3586, 3586, 3588, 3588, 3633, 3633, 3638, 3638, 3776, 3776, 3776, 3776, 3783, 3783, 3784, 3784]}, "dispersion_cm-1": {"(ζ, 0, 0)": {"ζ = 0": [0, 0, 0, 78, 88, 90, 90, 99, 105, 114, 117, 117, 118, 118, 123, 126, 127, "…", 3778, 3783, 3783, 3785, 3786], "ζ = 1/4*": [35, 35, 58, 82, 83, 92, 96, 101, 106, 110, 115, 119, 121, 122, 127, 127, "…", 3777, 3783, 3783, 3784, 3785], "ζ = 1/2": [63, 63, 67, 67, 98, 98, 98, 98, 106, 106, 120, 120, 123, 123, 131, 131, 141, 141, 144, 144, 151, 151, 156, 156, 163, 163, 173, 173, 175, 175, "…", 3636, 3636, 3775, 3775, 3776, 3776, 3783, 3783, 3784, 3784]}, "(0, ζ, 0)": {"ζ = 0": [0, 0, 0, 78, 88, 90, 90, 100, 105, 111, 117, 117, 118, 118, 123, 127, 127, "…", 3776, 3777, 3783, 3783, 3784, 3785], "ζ = 1/4*": [35, 37, 55, 82, 86, 94, 96, 103, 105, 107, 110, 115, 121, 123, 123, "…", 3777, 3783, 3783, 3784, 3784], "ζ = 1/2": [64, 64, 71, 71, 91, 91, 100, 100, 107, 107, 111, 111, 129, 129, 132, 132, 135, 135, 142, 142, 154, 154, 159, 159, 163, 163, 164, 164, 173, 173, "…", 3636, 3636, 3776, 3776, 3776, 3776, 3783, 3783, 3784, 3784]}, "(0, 0, ζ)": {"ζ = 0": [0, 0, 0, 78, 88, 90, 90, 99, 105, 111, 117, 117, 118, 118, 123, 126, 127, "…", 3778, 3783, 3783, 3784, 3785], "ζ = 1/4*": [27, 28, 53, 71, 77, 91, 92, 102, 104, 106, 114, 118, 119, 123, 124, "…", 3777, 3783, 3783, 3784, 3785], "ζ = 1/2": [52, 52, 53, 53, 96, 96, 97, 97, 99, 99, 115, 115, 118, 118, 122, 122, 137, 137, 143, 143, 145, 145, 151, 151, 159, 159, 172, 172, 175, 175, "…", 3637, 3637, 3775, 3775, 3777, 3777, 3783, 3783, 3785, 3785]}}, "density_of_states": {"bin_width_cm-1": 200, "percent_of_modes": [27, 28, 12, 10, 9, 2, 0, 0, 0, 0, 0, 0, 0, 0, 0, 0, 0, 3, 9]}, "mean_frequency_cm-1": 793, "mean_frequency_by_element_cm-1": {"Na": 196, "Cu": 201, "O": 365, "H": 1666}, "debye_temperature_of_the_mean_frequency_K": 1520, "widest_gap_cm-1": 2572, "branch_groups": [{"branches": 68, "range_cm-1": [0, 350], "kinetic_energy_percent": {"O": 49, "Na": 33, "Cu": 14}}, {"branches": 4, "range_cm-1": [356, 382], "kinetic_energy_percent": {"O": 66, "Na": 23}}, {"branches": 12, "range_cm-1": [416, 497], "kinetic_energy_percent": {"O": 77, "Cu": 17}}, {"branches": 8, "range_cm-1": [517, 627], "kinetic_energy_percent": {"H": 91}}, {"branches": 4, "range_cm-1": [662, 695], "kinetic_energy_percent": {"H": 94}}, {"branches": 4, "range_cm-1": [702, 759], "kinetic_energy_percent": {"H": 91}}, {"branches": 8, "range_cm-1": [766, 914], "kinetic_energy_percent": {"H": 95}}, {"branches": 4, "range_cm-1": [933, 989], "kinetic_energy_percent": {"H": 96}}, {"branches": 4, "range_cm-1": [996, 1009], "kinetic_energy_percent": {"H": 95}}, {"branches": 4, "range_cm-1": [3581, 3601], "kinetic_energy_percent": {"H": 94}}, {"branches": 4, "range_cm-1": [3631, 3646], "kinetic_energy_percent": {"H": 94}}, {"branches": 8, "range_cm-1": [3775, 3786], "kinetic_energy_percent": {"H": 94}}], "zero_point_energy_meV_per_atom": 147.4, "vibrational_free_energy_meV_per_atom": {"50 K": 147, "100 K": 146, "200 K": 138, "298 K": 123, "600 K": 48, "1000 K": -99}, "vibrational_entropy_J_per_K_mol_atoms": {"50 K": 1.1, "100 K": 4.3, "200 K": 11.3, "298 K": 17.1, "600 K": 29.9, "1000 K": 40.5}, "isochoric_heat_capacity_J_per_K_mol_atoms": {"50 K": 2.6, "100 K": 7.2, "200 K": 13.0, "298 K": 16.1, "600 K": 19.9, "1000 K": 21.5}, "isochoric_specific_heat_at_298_K_J_per_g_K": 0.997, "mean_on_site_force_constant_N_per_m": {"Na": 62, "Cu": 236, "O": 357, "H": 278}, "rms_displacement_along_one_axis_at_298_K_Å": {"Na": 0.12, "Cu": 0.097, "O": 0.117, "H": 0.173}, "rms_displacement_along_one_axis_at_0_K_Å": {"Na": 0.066, "Cu": 0.045, "O": 0.068, "H": 0.141}, "rms_displacement_by_axis_at_298_K_Å": {"Na": {"a": 0.12, "b": 0.124, "c": 0.117}, "Cu": {"a": 0.1, "b": 0.102, "c": 0.09}, "O": {"a": 0.122, "b": 0.125, "c": 0.101}, "H": {"a": 0.182, "b": 0.187, "c": 0.147}}}, "structure": {"cell": {"a": 6.677, "b": 6.647, "c": 8.937}, "sites": [["Na", "4a", -0.0021, 0.2103, 0], ["Na", "4a", 0.2432, 0.4944, 0.2499], ["Cu", "4a", 0.2329, 0.493, 0.7499], ["O", "4a", 0.0331, 0.2814, 0.7542], ["O", "4a", 0.0536, 0.1919, 0.2489], ["O", "4a", 0.2076, 0.5146, 0.9713], ["O", "4a", 0.2381, 0.4822, 0.5281], ["H", "4a", 0.0013, 0.2413, 0.6534], ["H", "4a", 0.0127, 0.2072, 0.3516], ["H", "4a", 0.0979, 0.4563, 0.5061], ["H", "4a", 0.2686, 0.1565, 0.4895]], "relaxed_in": "r²SCAN", "starting_structure": "a measured one from the Crystallography Open Database"}, "ground_state": {"method": "r²SCAN", "program": "dft", "energy_above_hull_meV_per_atom": 0, "magnetic_order": "ferromagnetic", "kind_of_order_is_decided_in_this_method": false}, "notes_on_the_results": {"notes": ["The zone's boundary is listed only where a wave doubles the cell. The softest mode there has 39% of its kinetic energy on Cu, 35% on O and 23% on Na, and moves the atoms mostly along b.", "The forces are those of its calculated ferromagnetic order at 0 K.", "The remaining notes are on the crystal's structure and ground state.", "The magnetic order is undecided, since the lowest states are too close to rank with confidence.", "Without a U, the gap in r²SCAN of a compound with moments on an open d shell can be several times too narrow."]}, "run_times": {"this_property": ["r²SCAN single point, 298 runs (spin-polarised): from 25 s (44 atoms, 64 k-points) to 5.3 min (88 atoms, 32 k-points) on 16 vCPUs, summing to 9.4 h.", "PBEsol+U single point, 2 runs (44 atoms, 24 k-points, spin-polarised): 42 to 68 s each on 4 vCPUs (Intel Xeon).", "PBEsol+U single point (44 atoms, 96 k-points, spin-polarised): 56 s on 16 vCPUs (Intel Xeon).", "PBEsol+U search for the lowest filling of the orbitals (44 atoms, 8 k-points, spin-polarised, light settings): 5.1 min on 4 vCPUs (Intel Xeon).", "PBEsol+U relaxation (44 atoms, 24 k-points, spin-polarised, 7 steps): 33 s on 16 vCPUs (Intel Xeon).", "PBEsol+U single point with band energies, 2 runs (44 atoms, 96 k-points, spin-polarised): 49 s (bands at 15 k-points) and 1.8 min (bands at 66 k-points) on 16 vCPUs (Intel Xeon).", "PBEsol+U DFPT permittivity and Born charges with their ground state (44 atoms, 36 k-points, further k-points of its own for the field's response, spin-polarised): 1.7 min on 16 vCPUs (Intel Xeon).", "phonopy, phonon spectrum and thermal properties from given force constants (44 atoms): 12 s on 4 vCPUs (AMD EPYC).", "phonopy, phonon density of states from given force constants (44 atoms): 4 s on 4 vCPUs (AMD EPYC).", "phonopy, phonon dispersion from given force constants (44 atoms): 3 s on 4 vCPUs (AMD EPYC).", "Together these used 152 vCPU-hours."]}}